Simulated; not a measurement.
{"formula": "K4Ho3BiTe8", "space_group": "R-3m", "property": "effective masses", "method": {"name": "r²SCAN+rVV10 without spin–orbit coupling or phonons, as the bare bands' conductivity masses, averaged over each edge's carriers at 300 K", "program": "Our DFT code and BoltzTraP2 26.3.1", "known_error": "Without spin–orbit coupling, masses in compounds of Tl, Pb, Bi, Po or At can be far off, and in our tests on two lead chalcogenides were about four times the measured ones or more."}, "notes": ["A carrier's mass is the harmonic mean over directions.", "The distance to the next band is the least at one k-point, among the states within 0.1 eV of the edge.", "Spin–orbit coupling on its heavy atoms can change the masses markedly.", "Real 4f levels, which are left out, can lie within the gap, and then take the place of a band edge.", "Spin–orbit coupling splits a degenerate valence top, and can make the holes' density-of-states mass lighter.", "The calculated cell is nearly 4 copies of a smaller one. That folds the bands, so the next band can be the same one, brought from another wavevector.", "The remaining notes are on the crystal's structure and ground state.", "Ho is calculated as trivalent, with its 4f electrons held in the core, so their moment and levels are left out. Its PAW file is pslibrary's, regenerated with an added f projector that was set by agreement with VASP.", "Without spin–orbit coupling, the gap in r²SCAN+rVV10 of a compound of Pb, Bi or Po can be far wider than the real one, as it is in PbTe and Bi₂Te₃.", "With spin–orbit coupling a gap in r²SCAN+rVV10 is usually too narrow, so it needn't be nearer the real one than the gap without.", "The ground state's values with spin–orbit coupling are our DFT code's without it, plus the changes that VASP finds in r²SCAN, since our DFT code can't add it with our PAW files that hold 4f electrons in the core."], "caution": "The crystal's structure or ground state is in some doubt; see the notes after the results.", "structure": {"cell": {"a": 8.937, "c": 24.293}, "sites": [["K", "3a", 0, 0, 0], ["K", "9e", 0.5, 0, 0], ["Ho", "9d", 0.5, 0, 0.5], ["Bi", "3b", 0, 0, 0.5], ["Te", "6c", 0, 0, 0.2366], ["Te", "18h", 0.164, 0.836, 0.0962]], "relaxed_in": "r²SCAN+rVV10", "starting_structure": "a calculated one from the Alexandria database"}, "values": {"electron_mass_mₑ": 0.65, "electron_masses_by_direction_mₑ": {"in the ab plane": 0.58, "along c": 0.86}, "electron_density_of_states_mass_mₑ": 1.2, "effective_density_of_conduction_states_at_300_K_per_cm3": 3.3e+19, "distance_to_the_next_conduction_band_eV": 0.0, "hole_mass_mₑ": 0.69, "hole_masses_by_direction_mₑ": {"in the ab plane": 0.5, "along c": 3.0}, "hole_density_of_states_mass_mₑ": 1.3, "effective_density_of_valence_states_at_300_K_per_cm3": 3.7e+19, "distance_to_the_next_valence_band_eV": 0.0}, "ground_state": {"method": "r²SCAN+rVV10", "program": "our DFT code", "energy_above_hull_meV_per_atom": 3, "magnetic_order_without_4f_moments": "none"}, "notes_on_the_results": {"notes": ["Two bands meet at the conduction bottom, to within 5 meV.", "Two bands meet at the valence top, to within 5 meV.", "The remaining notes are on the crystal's structure and ground state.", "The ground state's band edges weren't searched for again with spin–orbit coupling, so its gap with that may be too wide."]}, "run_times": {"this_property": ["Our DFT code, r²SCAN+rVV10 single point with band energies, 6 runs (16 atoms, 16 k-points): from 6 s (bands at 17 k-points) to 74 s (bands at 249 k-points) on 16 vCPUs, summing to 3.0 min.", "BoltzTraP2, band interpolation and Boltzmann transport (16 atoms, 7 bands, 500 irreducible k-points): 9 s on 4 vCPUs (AMD EPYC).", "Together these used 49 vCPU-minutes."]}}